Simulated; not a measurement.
{"series": "added I, on bare Au(100)", "what_changes": "the coverage", "about": "These values are gathered from the members' own records, and the series may have further members that aren't given here. A pair of members is compared in the methods that have both. The methods disagree on it if two put it in opposite orders, each by more than any stated margin, and it's otherwise too close to tell if one is within that margin. Signs are counted likewise. A percentage is null where the mean size is within the margin. Agreement between methods doesn't show that they're right.", "quantities": [{"quantity": "the mean energy of 1/2 I₂(g) → I(surface), in eV", "methods_and_checks": ["r²SCAN+rVV10, on the lowest structures that a search on learned potentials and DFT's relaxations found. A mean or a change counts from the starting surface. RPBE and rev-vdW-DF2 are single points on the r²SCAN+rVV10 structures and lattice, and of those only rev-vdW-DF2 has dispersion. The cell keeps the untreated lattice, so a modified layer can be strained. Energies have no zero-point, thermal or spin–orbit terms, and none is a barrier. Against measurements, r²SCAN+rVV10 overbound atoms on metals by a mean 12% of their bonds (28% for halogens), where RPBE erred by 5%, and its shifts of levels were off by 38%. Both missed our marks."], "members": [{"member": "0.7 per nm², or 1/16 for each (1×1) cell of the unreconstructed face", "note": "The added atoms lie on the surface, and break none of its back bonds.", "r²SCAN+rVV10": -1.53, "RPBE": -0.75, "rev-vdW-DF2": -1.27}, {"member": "3.0 per nm², or 1/4 for each (1×1) cell of the unreconstructed face", "note": "The added atoms lie on the surface, and break none of its back bonds.", "r²SCAN+rVV10": -1.55, "RPBE": -0.72, "rev-vdW-DF2": -1.29}, {"member": "5.9 per nm², or 1/2 for each (1×1) cell of the unreconstructed face", "note": "The added atoms lie on the surface, and break none of its back bonds.", "r²SCAN+rVV10": -1.45, "RPBE": -0.56, "rev-vdW-DF2": -1.21}, {"member": "8.9 per nm², or 3/4 for each (1×1) cell of the unreconstructed face", "note": "Back bonds broken in the cell: 16. Added atoms that lie beneath a neighbour: 4. Atoms other than H, N, O, S and halogens that lie over 1.2 Å from the starting places that they best match: 2 Au (up to 6.2 Å; 2 lifted by over 1.5 Å, and at most 4.2). Of the added I, two lie only 3.25 Å apart, against 2.67 in I₂(g). That is beyond our limit for a bond, and they may be partly bonded or only crowded.", "r²SCAN+rVV10": -0.99, "RPBE": -0.34, "rev-vdW-DF2": -0.84}, {"member": "11.9 per nm², or 1 for each (1×1) cell of the unreconstructed face", "note": "Back bonds broken in the cell: 31. Added atoms that lie beneath a neighbour: 1. Atoms other than H, N, O, S and halogens that lie over 1.2 Å from the starting places that they best match: 4 Au (up to 7.1 Å; 4 lifted by over 1.5 Å, and at most 5.3). Its own record lists a doubt.", "r²SCAN+rVV10": -0.87, "RPBE": -0.33, "rev-vdW-DF2": -0.75}], "agreement": {"margin": 0.03, "all methods": {"on_each_member's_sign": {"agree": 5, "disagree": 0}, "on_each_pair's_order": {"agree": 8, "disagree": 0, "too_close_to_tell": 2}}, "RPBE against r²SCAN+rVV10": {"on_each_member's_sign": {"agree": 5, "disagree": 0}, "on_each_pair's_order": {"agree": 8, "disagree": 0, "too_close_to_tell": 2}, "mean_difference": 0.738, "mean_absolute_difference_as_percent_of_the_mean_size": 57.7, "mean_absolute_difference_in_changes_between_members_as_percent_of_their_mean_size": 46.3}, "rev-vdW-DF2 against r²SCAN+rVV10": {"on_each_member's_sign": {"agree": 5, "disagree": 0}, "on_each_pair's_order": {"agree": 9, "disagree": 0, "too_close_to_tell": 1}, "mean_difference": 0.206, "mean_absolute_difference_as_percent_of_the_mean_size": 16.1, "mean_absolute_difference_in_changes_between_members_as_percent_of_their_mean_size": 20.5}}}, {"quantity": "the change of the work function, in eV", "methods_and_checks": [{"for": ["0.7 per nm², or 1/16 for each (1×1) cell of the unreconstructed face", "3.0 per nm², or 1/4 for each (1×1) cell of the unreconstructed face", "5.9 per nm², or 1/2 for each (1×1) cell of the unreconstructed face"], "about": "r²SCAN+rVV10, on the lowest structures that a search on learned potentials and DFT's relaxations found. A mean or a change counts from the starting surface. RPBE and rev-vdW-DF2 are single points on the r²SCAN+rVV10 structures and lattice, and of those only rev-vdW-DF2 has dispersion. The cell keeps the untreated lattice, so a modified layer can be strained. Energies have no zero-point, thermal or spin–orbit terms, and none is a barrier. Against measurements, r²SCAN+rVV10 overbound atoms on metals by a mean 12% of their bonds (28% for halogens), where RPBE erred by 5%, and its shifts of levels were off by 38%. Both missed our marks."}, {"for": ["8.9 per nm², or 3/4 for each (1×1) cell of the unreconstructed face", "11.9 per nm², or 1 for each (1×1) cell of the unreconstructed face"], "about": "r²SCAN+rVV10, on the lowest structures that a search on learned potentials and DFT's relaxations found. A mean or a change counts from the starting surface. RPBE and rev-vdW-DF2 are single points on the r²SCAN+rVV10 structures and lattice, and of those only rev-vdW-DF2 has dispersion. The cell keeps the untreated lattice, so a modified layer can be strained. Energies have no zero-point, thermal or spin–orbit terms, and none is a barrier. Against measurements, r²SCAN+rVV10 overbound atoms on metals by a mean 12% of their bonds (28% for halogens), where RPBE erred by 5%, and its shifts of levels were off by 38%. Both missed our marks. A rebuilt layer's shift of levels depends on the structure that its search ended in, which all the methods share. In 76 such layers a second search moved it by a mean 22% (0.24 eV) in r²SCAN+rVV10, and by up to 2 eV, with a change of sign. It moved 78 plain overlayers' shifts by a mean 4%, and seven of those by 0.05 to 0.5 eV."}], "members": [{"member": "0.7 per nm², or 1/16 for each (1×1) cell of the unreconstructed face", "r²SCAN+rVV10": 0.04, "RPBE": 0.04, "rev-vdW-DF2": -0.01}, {"member": "3.0 per nm², or 1/4 for each (1×1) cell of the unreconstructed face", "r²SCAN+rVV10": 0.03, "RPBE": 0.05, "rev-vdW-DF2": -0.11}, {"member": "5.9 per nm², or 1/2 for each (1×1) cell of the unreconstructed face", "r²SCAN+rVV10": 0.21, "RPBE": 0.19, "rev-vdW-DF2": 0.02}, {"member": "8.9 per nm², or 3/4 for each (1×1) cell of the unreconstructed face", "r²SCAN+rVV10": 0.86, "RPBE": 0.82, "rev-vdW-DF2": 0.59}, {"member": "11.9 per nm², or 1 for each (1×1) cell of the unreconstructed face", "note": "Its own record lists a doubt.", "r²SCAN+rVV10": 0.41, "RPBE": 0.4, "rev-vdW-DF2": 0.23}], "agreement": {"margin": 0.03, "all methods": {"on_each_member's_sign": {"agree": 2, "disagree": 1, "too_close_to_tell": 2}, "on_each_pair's_order": {"agree": 8, "disagree": 0, "too_close_to_tell": 2}}, "RPBE against r²SCAN+rVV10": {"on_each_member's_sign": {"agree": 4, "disagree": 0, "too_close_to_tell": 1}, "on_each_pair's_order": {"agree": 9, "disagree": 0, "too_close_to_tell": 1}, "mean_difference": -0.01, "mean_absolute_difference_as_percent_of_the_mean_size": 5.8, "mean_absolute_difference_in_changes_between_members_as_percent_of_their_mean_size": 6.9}, "rev-vdW-DF2 against r²SCAN+rVV10": {"on_each_member's_sign": {"agree": 2, "disagree": 0, "too_close_to_tell": 3}, "on_each_pair's_order": {"agree": 8, "disagree": 0, "too_close_to_tell": 2}, "mean_difference": -0.166, "mean_absolute_difference_as_percent_of_the_mean_size": 53.5, "mean_absolute_difference_in_changes_between_members_as_percent_of_their_mean_size": 24.1}}}, {"quantity": "the energy to take off Au(g), in eV", "methods_and_checks": ["r²SCAN+rVV10. Each value is one local removal from the lowest structure that a search found, with ligands from within 5 Å. What stays behind was only relaxed, so a value is an upper bound, and can jump by several eV between members with the atom that was within reach and how well its hole heals. All the methods share those structures, so their agreement doesn't make such a jump a trend in etching. None has been checked against a measurement. RPBE and rev-vdW-DF2 are single points on the r²SCAN+rVV10 structures and lattice, and of those only rev-vdW-DF2 has dispersion. The cell keeps the untreated lattice, so a modified layer can be strained. Energies have no zero-point, thermal or spin–orbit terms, and none is a barrier."], "members": [{"member": "0.7 per nm², or 1/16 for each (1×1) cell of the unreconstructed face", "note": "Bonds cut: 7 Au–Au and 1 Au–I.", "r²SCAN+rVV10": 4.05, "RPBE": 2.69, "rev-vdW-DF2": 3.62}, {"member": "3.0 per nm², or 1/4 for each (1×1) cell of the unreconstructed face", "note": "Bonds cut: 7 Au–Au and 1 Au–I.", "r²SCAN+rVV10": 3.85, "RPBE": 2.34, "rev-vdW-DF2": 3.36}, {"member": "5.9 per nm², or 1/2 for each (1×1) cell of the unreconstructed face", "note": "Bonds cut: 8 Au–Au and 1 Au–I.", "r²SCAN+rVV10": 4.13, "RPBE": 2.56, "rev-vdW-DF2": 3.63}], "agreement": {"margin": 0.03, "all methods": {"on_each_member's_sign": {"agree": 3, "disagree": 0}, "on_each_pair's_order": {"agree": 2, "disagree": 1}}, "RPBE against r²SCAN+rVV10": {"on_each_member's_sign": {"agree": 3, "disagree": 0}, "on_each_pair's_order": {"agree": 2, "disagree": 1}, "mean_difference": -1.48, "mean_absolute_difference_as_percent_of_the_mean_size": 36.9, "mean_absolute_difference_in_changes_between_members_as_percent_of_their_mean_size": 75.0}, "rev-vdW-DF2 against r²SCAN+rVV10": {"on_each_member's_sign": {"agree": 3, "disagree": 0}, "on_each_pair's_order": {"agree": 2, "disagree": 0, "too_close_to_tell": 1}, "mean_difference": -0.473, "mean_absolute_difference_as_percent_of_the_mean_size": 11.8, "mean_absolute_difference_in_changes_between_members_as_percent_of_their_mean_size": 25.0}}}, {"quantity": "the energy to take off AuI(g), in eV", "methods_and_checks": ["r²SCAN+rVV10. Each value is one local removal from the lowest structure that a search found, with ligands from within 5 Å. What stays behind was only relaxed, so a value is an upper bound, and can jump by several eV between members with the atom that was within reach and how well its hole heals. All the methods share those structures, so their agreement doesn't make such a jump a trend in etching. None has been checked against a measurement. RPBE and rev-vdW-DF2 are single points on the r²SCAN+rVV10 structures and lattice, and of those only rev-vdW-DF2 has dispersion. The cell keeps the untreated lattice, so a modified layer can be strained. Energies have no zero-point, thermal or spin–orbit terms, and none is a barrier."], "members": [{"member": "0.7 per nm², or 1/16 for each (1×1) cell of the unreconstructed face", "note": "Bonds cut: 8 Au–Au and 2 Au–I. It had none of its 1 ligand, and took 1 from other atoms.", "r²SCAN+rVV10": 4.04, "RPBE": 2.17, "rev-vdW-DF2": 3.49}, {"member": "3.0 per nm², or 1/4 for each (1×1) cell of the unreconstructed face", "note": "Bonds cut: 7 Au–Au and 1 Au–I. It had 1 of its 1 ligand already.", "r²SCAN+rVV10": 3.84, "RPBE": 1.79, "rev-vdW-DF2": 3.25}, {"member": "5.9 per nm², or 1/2 for each (1×1) cell of the unreconstructed face", "note": "Bonds cut: 8 Au–Au and 1 Au–I. It had 1 of its 1 ligand already.", "r²SCAN+rVV10": 3.67, "RPBE": 1.3, "rev-vdW-DF2": 3.1}, {"member": "8.9 per nm², or 3/4 for each (1×1) cell of the unreconstructed face", "note": "Bonds cut: 2 Au–I. It had 1 of its 1 ligand already.", "r²SCAN+rVV10": 2.13, "RPBE": 1.16, "rev-vdW-DF2": 1.89}, {"member": "11.9 per nm², or 1 for each (1×1) cell of the unreconstructed face", "note": "Bonds cut: 3 Au–I. It had 1 of its 1 ligand already. Its own record lists a doubt.", "r²SCAN+rVV10": 2.73, "RPBE": 1.26, "rev-vdW-DF2": 2.4}], "agreement": {"margin": 0.03, "all methods": {"on_each_member's_sign": {"agree": 5, "disagree": 0}, "on_each_pair's_order": {"agree": 10, "disagree": 0}}, "RPBE against r²SCAN+rVV10": {"on_each_member's_sign": {"agree": 5, "disagree": 0}, "on_each_pair's_order": {"agree": 10, "disagree": 0}, "mean_difference": -1.75, "mean_absolute_difference_as_percent_of_the_mean_size": 53.2, "mean_absolute_difference_in_changes_between_members_as_percent_of_their_mean_size": 68.6}, "rev-vdW-DF2 against r²SCAN+rVV10": {"on_each_member's_sign": {"agree": 5, "disagree": 0}, "on_each_pair's_order": {"agree": 10, "disagree": 0}, "mean_difference": -0.456, "mean_absolute_difference_as_percent_of_the_mean_size": 13.9, "mean_absolute_difference_in_changes_between_members_as_percent_of_their_mean_size": 19.1}}}, {"quantity": "the energy to take off AuI₃(g), in eV", "methods_and_checks": ["r²SCAN+rVV10. Each value is one local removal from the lowest structure that a search found, with ligands from within 5 Å. What stays behind was only relaxed, so a value is an upper bound, and can jump by several eV between members with the atom that was within reach and how well its hole heals. All the methods share those structures, so their agreement doesn't make such a jump a trend in etching. None has been checked against a measurement. RPBE and rev-vdW-DF2 are single points on the r²SCAN+rVV10 structures and lattice, and of those only rev-vdW-DF2 has dispersion. The cell keeps the untreated lattice, so a modified layer can be strained. Energies have no zero-point, thermal or spin–orbit terms, and none is a barrier."], "members": [{"member": "3.0 per nm², or 1/4 for each (1×1) cell of the unreconstructed face", "note": "Bonds cut: 8 Au–Au and 6 Au–I. It had none of its 3 ligands, and took 3 from other atoms. With the rest in its lowest known form it would be 5.51 eV in r²SCAN+rVV10.", "r²SCAN+rVV10": 5.69, "RPBE": 2.54, "rev-vdW-DF2": 4.77}, {"member": "5.9 per nm², or 1/2 for each (1×1) cell of the unreconstructed face", "note": "Bonds cut: 8 Au–Au and 5 Au–I. It had 1 of its 3 ligands, and took 2 from other atoms.", "r²SCAN+rVV10": 4.8, "RPBE": 1.08, "rev-vdW-DF2": 3.94}, {"member": "8.9 per nm², or 3/4 for each (1×1) cell of the unreconstructed face", "note": "Bonds cut: 2 Au–I. It had 3 of its 3 ligands already.", "r²SCAN+rVV10": 1.98, "RPBE": 0.13, "rev-vdW-DF2": 1.75}, {"member": "11.9 per nm², or 1 for each (1×1) cell of the unreconstructed face", "note": "Bonds cut: 3 Au–I. It had 3 of its 3 ligands already. Its own record lists a doubt.", "r²SCAN+rVV10": 2.41, "RPBE": 0.58, "rev-vdW-DF2": 2.16}], "agreement": {"margin": 0.03, "all methods": {"on_each_member's_sign": {"agree": 4, "disagree": 0}, "on_each_pair's_order": {"agree": 6, "disagree": 0}}, "RPBE against r²SCAN+rVV10": {"on_each_member's_sign": {"agree": 4, "disagree": 0}, "on_each_pair's_order": {"agree": 6, "disagree": 0}, "mean_difference": -2.64, "mean_absolute_difference_as_percent_of_the_mean_size": 70.9, "mean_absolute_difference_in_changes_between_members_as_percent_of_their_mean_size": 51.6}, "rev-vdW-DF2 against r²SCAN+rVV10": {"on_each_member's_sign": {"agree": 4, "disagree": 0}, "on_each_pair's_order": {"agree": 6, "disagree": 0}, "mean_difference": -0.565, "mean_absolute_difference_as_percent_of_the_mean_size": 15.2, "mean_absolute_difference_in_changes_between_members_as_percent_of_their_mean_size": 19.8}}}]}